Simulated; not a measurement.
{"formula": "SrTeSe2", "space_group": "Pmn2_1", "property": "Pockels effect", "method": {"name": "r²SCAN perturbation theory for χ⁽²⁾, the Raman tensors and the Born charges, and r²SCAN+rVV10 finite displacements for the vibrations at Γ, in a clamped cell at 0 K and at low optical frequency", "program": "The DFT code, with our own scripts for combining those by Veithen, Gonze and Ghosez's formula", "known_error": "In our tests on three crystals whose gaps in r²SCAN are under 1.5 eV, CdSe's r was 0.9 times the measured one, GaAs's 1.4 times, and CuCl's had the wrong sign."}, "notes": ["r is in Voigt's notation, with x, y and z along a, b and c. Symmetry gives the entries that aren't listed, and all change sign in the inverted crystal.", "Each largest value is over all polarisations of the light and directions of the field. The field's sense, which isn't given, is the one that makes r positive, and its parts' signs follow that.", "A field E changes the refractive index n by −n³rE/2.", "The values leave out spin–orbit coupling.", "The remaining notes are on the crystal's structure and ground state.", "Without spin–orbit coupling, a narrow gap in r²SCAN+rVV10 of a compound of Sb, Te, Hg or Tl can be too wide as well as too narrow."], "structure": {"cell": {"a": 7.893, "b": 4.602, "c": 6.924}, "sites": [["Sr", "2a", 0, 0.2269, 0], ["Te", "2a", 0, 0.5835, 0.4159], ["Se", "4b", 0.2365, 0.7428, 0.1664]], "relaxed_in": "r²SCAN+rVV10", "starting_structure": "a calculated one from the Alexandria database"}, "values": {"largest_r_pm_per_V": 39.4, "largest_n3r_pm_per_V": 1643, "largest_n3r_over_the_permittivity_along_the_field_pm_per_V": 74.3, "of_the_largest_r": {"light_polarised": "at θ = 40° from z and φ = 0° from x", "field": "at θ = 33° from z and φ = 0° from x", "electrons_part_pm_per_V": 6.79, "ions_part_pm_per_V": 32.6, "clamped_permittivity_along_the_field": 23.1, "vibrations_that_give_most": [{"frequency_cm-1": 47, "part_pm_per_V": 16.1, "kinetic_energy": "62% on Te, 22% on Se and 17% on Sr"}, {"frequency_cm-1": 152, "part_pm_per_V": 6.41, "kinetic_energy": "59% on Se, 22% on Sr and 20% on Te"}, {"frequency_cm-1": 125, "part_pm_per_V": 3.42, "kinetic_energy": "60% on Sr and 35% on Se"}]}, "of_the_largest_n3r": {"light_polarised": "at θ = 56° from z and φ = 0° from x", "field": "at θ = 32° from z and φ = 0° from x", "refractive_index": 3.527, "r_pm_per_V": 37.5, "electrons_part_pm_per_V": 5.91, "ions_part_pm_per_V": 31.5, "vibrations_that_give_most": [{"frequency_cm-1": 47, "part_pm_per_V": 15.8, "kinetic_energy": "62% on Te, 22% on Se and 17% on Sr"}, {"frequency_cm-1": 152, "part_pm_per_V": 6.01, "kinetic_energy": "59% on Se, 22% on Sr and 20% on Te"}]}, "of_the_largest_n3r_over_the_permittivity": {"light_polarised": "at θ = 56° from z and φ = 0° from x", "field": "at θ = 52° from z and φ = 58° from x", "refractive_index": 3.523, "r_pm_per_V": 27.9, "electrons_part_pm_per_V": 4.44, "ions_part_pm_per_V": 23.4, "clamped_permittivity_along_the_field": 16.4, "vibrations_that_give_most": [{"frequency_cm-1": 47, "part_pm_per_V": 11.4, "kinetic_energy": "62% on Te, 22% on Se and 17% on Sr"}, {"frequency_cm-1": 152, "part_pm_per_V": 4.78, "kinetic_energy": "59% on Se, 22% on Sr and 20% on Te"}]}, "r_pm_per_V": {"r33": -35.3, "r13": -29.9, "r51": -21.6, "r23": 9.03, "r42": -1.64}, "electrons_parts_pm_per_V": {"r33": -6.6, "r13": -3.44, "r51": -4.37, "r23": 0.02, "r42": 0.01}, "ions_parts_pm_per_V": {"r33": -28.7, "r13": -26.5, "r51": -17.3, "r23": 9.01, "r42": -1.65}, "refractive_indices_for_light_polarised": {"along a": 3.672, "along b": 2.314, "along c": 3.26}}, "ground_state": {"method": "r²SCAN+rVV10", "program": "dft", "energy_above_hull_meV_per_atom": 71, "magnetic_order": "none"}, "notes_on_the_results": {"notes": ["The electrons' response keeps r²SCAN's own gap, which is about 1.0 eV on its k-mesh, though a mesh can miss the band edges. The cell is clamped, as above its acoustic resonances, so the part that a piezoelectric strain adds is left out."]}, "run_times": {"this_property": ["r²SCAN DFPT Raman tensors and χ⁽²⁾ with their ground state (8 atoms, 60 k-points, 175-point k-mesh for the density and further k-points of its own for the field's response): 5.8 min on 16 vCPUs (Intel Xeon).", "r²SCAN+rVV10 finite-difference Γ-point phonons with their ground state (8 atoms, 90 k-points): 92 s on 16 vCPUs (Intel Xeon).", "r²SCAN DFPT permittivity and Born charges with their ground state (8 atoms, 90 k-points, further k-points of its own for the field's response): 40 s on 16 vCPUs (Intel Xeon).", "Together these used 2.1 vCPU-hours."]}}